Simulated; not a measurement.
{"property": "core-level binding energies and their shifts (XPS)", "surface": "bare Cu(100)", "species": "What this step leaves on the surface.", "step": "Dissociative adsorption, on bare Cu(100): N₂H₄ dissociates at a bond to H", "equation": "N₂H₄ → NHNH₂* + H*", "notation": "A star marks what is bound to the surface.", "molecules": ["N₂H₄, hydrazine"], "structure_from": "r²SCAN+rVV10 in our DFT code relaxed it, after a search with a learned potential. In that functional the step's energy is -1.26 eV, where a negative one is downhill. That doesn't show that the step occurs, and the product may have lower forms.", "series": ["Core levels after a step on several surfaces: N₂H₄ dissociates at a bond to H, changing the surface", "Core levels after a step on bare Cu(100): HY dissociates at a bond to H, changing the molecule HY"], "slab": "The slab was cut from the bulk crystal, with 4 atomic layers. The lowest 2 are held at the bulk's places. Here its cell has 64 Cu, 2 N and 4 H in all, on 1.01 nm², which makes 0.99 of the added species per nm².", "definition": "A binding energy is the energy that takes one electron out of that atom's core shell, with the other electrons relaxed and the nuclei held, as in the main line of an X-ray photoelectron spectrum (XPS). It counts from the Fermi level. For a shift from a gas, the clean face's work function is added. A shift is this line less the other, so that a positive one is a higher binding energy. Its initial-state part is the change in the depth of the shell's Kohn–Sham level without a hole, and its final-state part is the rest, which is negative where the hole is better screened. Satellites, multiplets and vibrations are left out.", "method": "Plane-wave PAW DFT in VASP 6.6.1, in r²SCAN, RPBE and PBEsol, all on that one structure, with a cutoff of 450 eV, real-space projectors, Gaussian smearing of 0.15 eV, a shifted 4×4 mesh, and the Coulomb kernel cut off across the vacuum. The PAW files are Cu, N_GW and H. Each energy is the difference of two self-consistent total energies, with and without the hole (ΔSCF). The hole is spherical and has no spin, and the rest of the core is frozen. The runs have no spin. The electron goes to the Fermi level. Our own classical correction, for a charge and its mirror image with the calculated dipole, takes out the repulsion of the hole's periodic images. Charges are Bader's, from critic2, and count the hole's own. They're only a rough guide to a shift, since a hole makes its atom's basin swell, and the border between two atoms of one element moves easily. So a species' gain of Bader electrons overstates what the hole draws from the slab, most of all where its atom is bonded to the surface. A bond here is a distance within about 0.4 Å of the sum of two covalent radii.", "scale": "The calculation gives only differences, so each functional is made to match one measured line of each element, which no shift depends on: N 1s at 405.52 eV in NH3 gas (as given by Jana and Herbert, 2023); Cu 2p3/2 at 932.7 eV from the Fermi level in copper (as given by the X-Ray Data Booklet).", "known_errors": "Our lab check was on faces of metals, clean and with atoms or small molecules. r²SCAN missed 19 measured shifts of the substrate's own top atoms by 0.07 eV on average, or 20% of their mean size (RPBE by 0.06 eV and PBEsol by 0.06 eV), and by 0.1 at most, and had the right sign in 15 of the 15 of 0.2 eV or more. It missed 34 binding energies by 0.20 eV on average, or 0.05% (RPBE by 0.26 eV and PBEsol by 0.27 eV), and by 0.7 at most. In a change of those from one species or surface to another it missed by 0.29 eV, or 23% of the changes' mean size. That met our own marks. On the molecules by which we chose the PAW files, r²SCAN's shifts differed on average from those of all-electron PySCF, whose whole core relaxes, by 0.04 eV for N (1%; 8 molecules; 0.02 eV in the final-state part alone) and 0.09 eV for Cu (16%; 3 molecules; 0.10 eV in the final-state part alone). In tests on Al, Cu or Ru, a line moved by 0.02 eV on average and 0.07 at most with the holes twice as far apart, at the same coverage (6 holes, in PBEsol); by 0.01 eV on average and 0.02 at most with a finer k-mesh (6 holes, in PBEsol); by 0.04 eV on average and 0.14 at most with a cutoff of 600 eV and exact projectors (6 holes, in r²SCAN). At the top of a tall species the holes' distance moved one by 0.11 eV. No thicker slab of a metal was tested. No shift of a surface species from a free molecule was checked against measurements, and such a one also has the error of the face's vacuum level. The lines are for this coverage, and include the field of the species in the other cells. In three PBEsol tests outside metals, a quarter of the coverage moved a line by 0.14 to 0.37 eV, or 14 to 27% of the species' change to the vacuum level. A line also depends on its structure: bonds 0.02 Å shorter moved one molecule's Hf 4f by 0.22 eV.", "substrate": {"about": "Its own lines are of a hole in a supercell of 64 atoms of the bulk crystal, at the slab's calculated lattice. The scales' crystals have lattices of their own, so even a pure metal's line can differ a little from the one that sets its scale.", "binding_energy_eV": {"Cu 2p3/2": {"r²SCAN": 932.8, "RPBE": 932.81, "PBEsol": 932.81}}, "clean_face's_work_function_eV": {"r²SCAN": 4.59, "RPBE": 4.37, "PBEsol": 4.68}, "work_function_with_the_species_in_r²SCAN_eV": 3.73}, "lines": [{"line": "N 1s", "atom": "N1", "which_is": "N in H3N2, bonded to H and N, and to 2 Cu of the surface", "atoms_like_it_with_itself": 1, "bond_lengths_ang": {"H": [1.02], "N": [1.46], "surface Cu": [1.94, 2.01]}, "height_over_the_clean_face's_outermost_heavy_atom_ang": 1.5, "binding_energy_eV": {"r²SCAN": 398.71, "RPBE": 398.74, "PBEsol": 398.86}, "shifts": [{"from": "free N2H4's N bonded to 2 H and N", "eV": {"r²SCAN": -2.66, "RPBE": -2.81, "PBEsol": -2.46}, "initial-state_part_in_r²SCAN_eV": 1.3, "final-state_part_in_r²SCAN_eV": -3.96}], "in_r²SCAN": {"bader_charge_without_and_with_the_hole_e": [-0.84, -0.86], "species'_gain_of_bader_electrons_with_the_hole": 0.56, "correction_for_the_hole's_images_already_included_eV": -0.01}}, {"line": "N 1s", "atom": "N2", "which_is": "N in H3N2, bonded to 2 H and N, and to Cu of the surface", "atoms_like_it_with_itself": 1, "bond_lengths_ang": {"H": [1.02, 1.02], "N": [1.46], "surface Cu": [2.08]}, "height_over_the_clean_face's_outermost_heavy_atom_ang": 1.9, "binding_energy_eV": {"r²SCAN": 400.36, "RPBE": 400.35, "PBEsol": 400.38}, "shifts": [{"from": "free N2H4's N bonded to 2 H and N", "eV": {"r²SCAN": -1.01, "RPBE": -1.21, "PBEsol": -0.94}, "initial-state_part_in_r²SCAN_eV": 2.47, "final-state_part_in_r²SCAN_eV": -3.48}], "in_r²SCAN": {"bader_charge_without_and_with_the_hole_e": [-0.81, -0.99], "species'_gain_of_bader_electrons_with_the_hole": 0.54, "correction_for_the_hole's_images_already_included_eV": -0.02}}, {"line": "Cu 2p3/2", "atom": "Cu3", "which_is": "surface Cu bonded to 8 Cu, and to N of the species", "atoms_like_it_with_itself": 3, "bond_lengths_ang": {"Cu": "2.50 to 2.63", "species N": [2.01]}, "height_over_the_clean_face's_outermost_heavy_atom_ang": 0.2, "binding_energy_eV": {"r²SCAN": 932.49, "RPBE": 932.5, "PBEsol": 932.53}, "shifts": [{"from": "the substrate's own line", "eV": {"r²SCAN": -0.31, "RPBE": -0.31, "PBEsol": -0.28}, "initial-state_part_in_r²SCAN_eV": -0.33, "final-state_part_in_r²SCAN_eV": 0.02}], "in_r²SCAN": {"bader_charge_without_and_with_the_hole_e": [0.26, 0.74], "range_of_the_like_atoms'_initial-state_shifts_from_this_one_eV": [-0.17, 0.03], "correction_for_the_hole's_images_already_included_eV": 0.0}}, {"line": "Cu 2p3/2", "atom": "Cu4", "which_is": "surface Cu bonded to H and 8 Cu", "atoms_like_it_with_itself": 3, "bond_lengths_ang": {"H": [1.85], "Cu": "2.43 to 2.59"}, "height_over_the_clean_face's_outermost_heavy_atom_ang": 0.0, "binding_energy_eV": {"r²SCAN": 932.71, "RPBE": 932.7, "PBEsol": 932.71}, "shifts": [{"from": "the substrate's own line", "eV": {"r²SCAN": -0.09, "RPBE": -0.11, "PBEsol": -0.11}, "initial-state_part_in_r²SCAN_eV": -0.39, "final-state_part_in_r²SCAN_eV": 0.3}], "in_r²SCAN": {"bader_charge_without_and_with_the_hole_e": [0.07, 0.54], "range_of_the_like_atoms'_initial-state_shifts_from_this_one_eV": [-0.04, 0.06], "correction_for_the_hole's_images_already_included_eV": 0.0}}], "agreement_of_the_functionals": {"shifts_whose_sign_they_agree_on": 3, "shifts_whose_sign_they_disagree_on": 0, "other_shifts_within_0.1_eV_of_zero_in_one_or_more": 1, "their_mean_span": "0.17 eV, or 16% of the shifts' mean size"}, "clean_face's_top_atoms'_binding_energies_in_r²SCAN_eV": ["Cu bonded to 8 Cu, 0.0 Å deep: 932.43", "Cu bonded to 12 Cu, 1.7 Å deep: 932.76"], "structure": {"about": "In Å, with z along the outward normal. The atoms with lines are numbered, and the rest of the species and the slab's nearest atoms follow.", "cell_ang": [[10.07, 0.0, 0.0], [0.0, 10.07, 0.0], [0.0, 0.0, 18.0]], "atoms": ["N1 0.00 0.00 0.00", "N2 0.33 -1.37 0.37", "Cu3 -1.45 0.29 -1.37", "Cu4 -1.59 -2.25 -1.56", "H -0.05 0.57 0.84", "H -0.45 -1.82 0.84", "H 1.12 -1.37 1.01", "H -2.83 -1.05 -0.88", "Cu 1.17 0.47 -1.47", "Cu 0.99 -2.21 -1.42", "Cu -2.76 -3.46 -3.31", "Cu -4.04 -2.19 -1.51", "Cu -0.24 -3.41 -3.27", "Cu -2.72 -0.92 -3.32", "Cu -1.49 -4.73 -1.57", "Cu -3.95 0.30 -1.51", "Cu -0.21 -0.92 -3.28", "Cu -1.48 2.86 -1.56", "Cu -2.70 1.56 -3.25", "Cu -0.22 1.57 -3.26", "Cu -4.00 -4.71 -1.56", "Cu 1.05 2.93 -1.57", "Cu -1.48 -2.18 -5.08", "Cu 1.03 5.37 -1.56"]}, "run_times": ["the ground state of a slab in VASP, in PBEsol and then RPBE and then r²SCAN (70 atoms): 1,531 s on 16 vCPUs (Intel Xeon).", "a core hole of a slab in VASP, in PBEsol and then RPBE and then r²SCAN, 4 runs (70 atoms): 1,294 to 1,723 s each on 16 vCPUs (AMD EPYC)."]}